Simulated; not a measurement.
{"film": "amorphous In–Zn oxide (In:Zn = 1:1)", "defect": "two H in an oxygen vacancy", "method": "Plane-wave PAW DFT in VASP 6.6.1, with the potentials In_d, Ga_d_GW, Zn, O and H, at 450 eV, in a periodic amorphous cell of about 72 metal atoms, made self-consistent at the one k-point (¼, ¼, ¼). Each run begins with a rough one in PBEsol, which in a charged cell gives a BRMIX warning, as it starts from neutral atoms. Every run is a single point at a structure that r²SCAN relaxed in our DFT code, in a cell that a learned potential had quenched. A defect's structure is a minimum from a search about one site. It needn't be the lowest there, nor its charge the stable one. The cell has one defect for about 100 O, and a uniform background cancels any charge. Its O are matched to the perfect film's by the least movement, which also names any vacant site, and a distance from the defect is from the nearest of that site and its H. r²SCAN and LAK are meta-GGAs, and HSE06 is a screened hybrid. A quadrupole coupling, as NMR sees it, is C_Q = eQV_zz/h, where V_zz is the largest principal value in size of the electric field gradient at the nucleus, with the atoms at rest and no spin. η is that tensor's asymmetry, from 0 to 1, and near 1 the sign of C_Q means little. Q is 2.85783 for ²H, −25.58 for ¹⁷O, 772 for ¹¹⁵In, 107 for ⁷¹Ga and 122 for ⁶⁷Zn, in mb (Pyykkö, Mol. Phys. 116, 1328, 2018), the last good to 8%. The cores are frozen, so their polarisation is left out. The atoms described are any H, any hydroxyl's O, the nearest metal to any H on metal and, where electrons are trapped, the nearby metal or pair of metals whose spheres gain most s electrons in r²SCAN. Beside an H, those must also match the metals that hold the electrons in our DFT code. If that leaves no O or no metal, the most changed one is added, which is that within 4 Å whose 1s level the defect moves most, up or down. In, Ga and Zn count as bonded to O within 2.65, 2.35 and 2.5 Å, and to H within 2.45, 2.2 and 2.25, and H to O within 1.3. Sites with no such form, which can be most of them, give no value. Two sites that lead to one form count once, and a quantity is over those that have it in all its methods.", "film's_making": "The film is modelled by 7 cubic, periodic and stoichiometric cells of 162 atoms, with no surface and no hydrogen of their own. A learned potential cooled each from a melt, at 10 K/ps from 1,900 to 700 K, at no pressure. 5 more of this film's cells were dropped for beginning to crystallise. r²SCAN relaxed the cells to zero pressure, though a cube keeps a shear stress of about 1 GPa, and aged them: it put a vacancy (neutral, and +2) or a proton at each O, or a hydride beside each metal atom, relaxed, undid that and relaxed again, and kept any form that was over 0.04 eV lower with no O–O or metal–metal bond. A wider search can still find lower ones. A sputtered or ALD film isn't made so, and its structure may differ.", "known_errors": "Against PySCF's r²SCAN with all electrons in 11 small molecules, the gradients at In, Ga and Zn were on average 10 to 12% too small with the usual potentials, and 2 to 4% with semicore ones, which free the next s and p shells. With either they were about 4% too small at O, and 3% too large at H. In four cells of amorphous InGaZnO₄, semicore potentials raised In's by 10%, Ga's by 9% and Zn's by 4%. No value here is corrected for that. In five defects' cells with the usual potentials, a cutoff of 600 eV or four k-points moved an element's in r²SCAN by under 1% on average. No larger cell was tried, and no second code has repeated a film.", "lab_check": "Against seven measured couplings of Zn, Ga and O in crystalline oxides and hydroxides, r²SCAN's median miss was 20%, which misses our bar of 15%, LAK's 20% and HSE06's 18%. r²SCAN's were 20 to 26% too small at three Ga, 43% at the one Zn, and up to 17% too large at three O. With semicore potentials, which we tried afterwards, its median miss was 18%. We found none at In or H, or in a film.", "summary_of": "Quadrupole couplings", "density_g/cm³": 6.32, "cells": 7, "the size of ²H's C_Q at a hydroxyl's H at charge +2, in MHz": {"values": 7, "how_many_of_those_are_of_a_form_that": {"relaxes to another structure in HSE06": 1, "leaves a lasting rearrangement of the film": 1}, "mean": {"r²SCAN": 0.205, "LAK": 0.203, "HSE06": 0.206}, "standard_deviation": {"r²SCAN": 0.04, "LAK": 0.041, "HSE06": 0.04}, "least": {"r²SCAN": 0.166, "LAK": 0.163, "HSE06": 0.166}, "most": {"r²SCAN": 0.264, "LAK": 0.263, "HSE06": 0.265}}, "the size of ²H's C_Q at an H on metal at charge +2, in MHz": {"values": 7, "how_many_of_those_are_of_a_form_that": {"relaxes to another structure in HSE06": 1, "leaves a lasting rearrangement of the film": 1}, "mean": {"r²SCAN": 0.045, "LAK": 0.047, "HSE06": 0.047}, "standard_deviation": {"r²SCAN": 0.008, "LAK": 0.008, "HSE06": 0.008}, "least": {"r²SCAN": 0.037, "LAK": 0.038, "HSE06": 0.038}, "most": {"r²SCAN": 0.059, "LAK": 0.062, "HSE06": 0.061}}, "the size of ²H's C_Q at an H on metal at charge 0, in MHz": {"values": 14, "how_many_of_those_are_of_a_form_that": {"leaves a lasting rearrangement of the film": 6, "relaxes to another structure in HSE06": 2}, "mean": {"r²SCAN": 0.057, "LAK": 0.059, "HSE06": 0.059}, "standard_deviation": {"r²SCAN": 0.014, "LAK": 0.015, "HSE06": 0.015}, "least": {"r²SCAN": 0.037, "LAK": 0.038, "HSE06": 0.038}, "most": {"r²SCAN": 0.091, "LAK": 0.094, "HSE06": 0.094}, "mean_by_the_atom's_neighbours,_or_for_a_hydroxyl's_H_by_its_O's": {"In2 (5 values)": {"r²SCAN": 0.063, "LAK": 0.065, "HSE06": 0.065}, "In3 (3 values)": {"r²SCAN": 0.049, "LAK": 0.051, "HSE06": 0.05}, "InZn (3 values)": {"r²SCAN": 0.066, "LAK": 0.068, "HSE06": 0.068}}}, "the size of ¹¹⁵In's C_Q at the nearest metal to an H on metal at charge +2, in MHz": {"values": 4, "how_many_of_those_are_of_a_form_that": {"leaves a lasting rearrangement of the film": 1}, "mean": {"r²SCAN": 155, "LAK": 155, "HSE06": 163}, "standard_deviation": {"r²SCAN": 45, "LAK": 44, "HSE06": 47}, "least": {"r²SCAN": 104, "LAK": 104, "HSE06": 110}, "most": {"r²SCAN": 193, "LAK": 192, "HSE06": 204}}, "the size of ¹¹⁵In's C_Q at the nearest metal to an H on metal at charge 0, in MHz": {"values": 8, "how_many_of_those_are_of_a_form_that": {"leaves a lasting rearrangement of the film": 4, "relaxes to another structure in HSE06": 1}, "mean": {"r²SCAN": 249, "LAK": 248, "HSE06": 261}, "standard_deviation": {"r²SCAN": 91, "LAK": 90, "HSE06": 94}, "least": {"r²SCAN": 102, "LAK": 101, "HSE06": 108}, "most": {"r²SCAN": 396, "LAK": 393, "HSE06": 413}}, "the size of ¹⁷O's C_Q at a hydroxyl's O at charge +2, in MHz": {"values": 7, "how_many_of_those_are_of_a_form_that": {"relaxes to another structure in HSE06": 1, "leaves a lasting rearrangement of the film": 1}, "mean": {"r²SCAN": 4.56, "LAK": 4.78, "HSE06": 4.61}, "standard_deviation": {"r²SCAN": 0.83, "LAK": 0.84, "HSE06": 0.83}, "least": {"r²SCAN": 3.7, "LAK": 3.97, "HSE06": 3.64}, "most": {"r²SCAN": 5.76, "LAK": 5.95, "HSE06": 5.85}}, "the size of ¹⁷O's C_Q at the most changed O within 4 Å at charge 0, in MHz": {"values": 7, "how_many_of_those_are_of_a_form_that": {"leaves a lasting rearrangement of the film": 3, "relaxes to another structure in HSE06": 1}, "mean": {"r²SCAN": 2.64, "LAK": 2.46, "HSE06": 2.78}, "standard_deviation": {"r²SCAN": 1.35, "LAK": 1.24, "HSE06": 1.42}, "least": {"r²SCAN": 1.4, "LAK": 1.35, "HSE06": 1.38}, "most": {"r²SCAN": 5.15, "LAK": 4.78, "HSE06": 5.38}}, "the size of ⁶⁷Zn's C_Q at the nearest metal to an H on metal at charge 0, in MHz": {"values": 5, "how_many_of_those_are_of_a_form_that": {"leaves a lasting rearrangement of the film": 2, "relaxes to another structure in HSE06": 1}, "mean": {"r²SCAN": 21.0, "LAK": 21.5, "HSE06": 21.7}, "standard_deviation": {"r²SCAN": 8.3, "LAK": 8.6, "HSE06": 8.5}, "least": {"r²SCAN": 10.1, "LAK": 10.0, "HSE06": 10.1}, "most": {"r²SCAN": 33.0, "LAK": 33.7, "HSE06": 33.6}}}